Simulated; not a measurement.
{"material": "amorphous SiO₂/largely crystalline HfO₂ with an oxide layer of 75% Ti and 25% Lu", "family": "dipole layers between amorphous silica and largely crystalline hafnia", "design": {"dopant": "Ti", "codopant": "Lu", "share": 25}, "added_cations_1e14_per_cm2": {"Lu": 1.81, "Ti": 5.44}, "method": "Learned potentials made this structure. NEP89 quenched the two films, and PET-MAD relaxed them, and then, with every mass set to 25 u, melted the middle of the stack at 5000 K, held it at 3200 K for 4.5 ps, cooled it to 1400 K in 9 ps and then to 100 K, and relaxed it. r²SCAN at 500 eV (PAW, Γ point, dipole correction) then relaxed it for up to 12 steps, towards 0.12 eV/Å. Atoms tagged 0 stayed where the potentials put them, and those tagged 2 moved as one body. The undoped stacks' and crystalline oxides' values were calculated beforehand in the DFT code, with the same PAW files. A threshold shift is the vacuum step of a blank, which is the same stack with a layer of HfO₂, less this stack's.", "check_against_measurements": "This method missed its check: for six elements, differences between mean shifts were 0.32 V off, where 0.25 was allowed and predicting no change gives 0.44. That supports a large change's direction, and not its size. The other quantities are unchecked. No measured shift was compared for Lu. Measured with Ti alone, in other stacks: about +0.25 V for 1 nm of its oxide (Maeng et al., Applied Physics Letters 96, 082905, 2010).", "limits": "There is no silicon channel, gate metal or fixed charge, and the layer was put at the interface by hand. The potentials have no explicit long-range electrostatics. PET-MAD's energies favour large dipoles more than r²SCAN's do, so it probably exaggerates differences between layers. The slab's free faces can set its gap. The melt's height is fixed by an assumed volume for each oxide, which the added thickness mostly repeats.", "note": "This is one small glass. Its step scatters from glass to glass by 0.6 to 1.2 V, depending on the layer, so only the mean of many is a prediction. A state's shares are as the DFT code divides it among the atoms, and another division would give other shares.", "zero_of_the_shifts": "The blank only adds HfO₂ to HfO₂, which should shift nothing, yet its vacuum step lies 0.26 ± 0.05 V from that of the stack with no layer, for an unknown cause. So the zero of these shifts is unsure by about that much, and those from the blank were mostly more negative than the measured ones. This layer's mean shift is negative from the blank and positive from the stack with no layer, so the calculation doesn't show which way it moves a threshold.", "threshold_shift_of_all_cells_V": {"mean": -0.099, "standard_error": 0.064, "cells": 126, "mean_from_the_stack_with_no_layer": 0.167}, "r2SCAN": {"vacuum_step_hafnia_less_silica_eV": -0.82, "slab_gap_eV": 2.727, "highest_filled_state_shares": {"O": 0.96, "Si": 0.0, "Hf": 0.04, "Lu": 0.0, "Ti": 0.0}, "lowest_empty_state_shares": {"O": 0.19, "Si": 0.0, "Hf": 0.02, "Lu": 0.0, "Ti": 0.79}, "threshold_shift_V": -0.064, "largest_force_left_eV_per_angstrom": 0.095, "dopants": {"Lu": {"effective_coordination_number": 5.57, "oxygen_bond_angstrom": 2.234, "share_of_its_oxygens_on_Si": 0.0, "share_of_its_oxygens_on_Hf": 0.82}, "Ti": {"effective_coordination_number": 4.37, "oxygen_bond_angstrom": 1.86, "share_of_its_oxygens_on_Si": 0.13, "share_of_its_oxygens_on_Hf": 0.78}}, "Si_O_Si_bridges": 46, "oxygens_on_one_Si": 4, "O_O_bonds": 0}, "structure_from_the_learned_potentials": {"cell_angstrom": [10.5, 10.5, 29.0], "elements": "O Si O O O O Si O O O Si O O Si O O Si Si Si O O Si O O O Si Si O Si O O O Si O O Si Si O O Si O Si O Si O O O O Si Si O O Si O O Si O O Si O O O O O O O Si O O O Si O O O Hf O O O O O Hf O O Hf O O Hf O O O Hf O O O Hf O O O Hf O Hf O O O O O O O O O O O Hf O O Hf Hf Hf O O Hf O O Hf Hf Hf Hf Hf Hf Hf O O O Hf Hf Hf O O O O O O Hf O O O O Lu O O O Ti O Ti O O O Ti Ti O O Lu Ti O O Ti O", "tags": "01001000101100110111010010110011010010011000100000010010000101110110111111221222111211221221211221211122211212222211212222212122211111112111121211111111111111111111111", "positions_angstrom": [[7.891, 5.193, 6.397], [9.348, 1.765, 10.46], [6.822, 0.282, 8.127], [1.609, 0.13, 8.078], [1.746, 2.075, 10.29], [0.536, 1.276, 5.956], [8.693, 3.921, 7.061], [8.406, 7.182, 8.098], [3.394, 9.68, 11.795], [0.491, 7.145, 7.991], [8.919, 4.655, 10.168], [7.82, 1.753, 9.942], [2.058, 3.404, 5.447], [9.74, 7.282, 9.037], [9.742, 6.085, 10.174], [6.958, 8.742, 9.966], [4.563, 2.6, 8.336], [2.46, 8.349, 11.531], [5.485, 2.902, 12.8], [7.414, 4.916, 10.655], [5.439, 8.671, 7.83], [9.881, 9.333, 11.226], [3.94, 5.146, 5.309], [1.858, 6.798, 5.718], [2.543, 4.887, 9.818], [4.308, 0.776, 6.007], [5.996, 5.534, 11.106], [8.596, 8.655, 12.027], [6.03, 9.64, 8.981], [7.02, 7.79, 5.924], [6.034, 9.548, 12.26], [4.93, 1.469, 12.17], [7.302, 1.797, 8.393], [9.796, 8.752, 9.712], [4.41, 7.724, 5.563], [0.564, 7.515, 6.394], [7.017, 8.438, 11.566], [9.622, 7.086, 5.767], [4.414, 2.258, 5.258], [2.723, 3.399, 10.517], [0.799, 2.402, 14.109], [1.221, 1.483, 8.88], [6.127, 2.892, 8.434], [3.434, 6.524, 6.044], [5.295, 4.343, 11.998], [3.928, 3.719, 7.381], [5.436, 10.142, 5.65], [4.317, 1.161, 7.599], [8.194, 6.815, 6.518], [3.628, 3.622, 5.792], [8.135, 2.38, 7.109], [2.735, 7.289, 12.738], [0.884, 2.815, 6.376], [3.536, 6.479, 7.654], [10.129, 1.388, 9.093], [1.424, 10.497, 6.456], [8.848, 4.271, 8.622], [2.868, 0.084, 5.719], [5.616, 8.594, 6.214], [9.593, 3.342, 10.937], [0.703, 9.109, 6.137], [6.403, 6.95, 11.853], [5.052, 0.844, 17.994], [5.012, 10.425, 9.97], [10.112, 3.799, 6.288], [4.058, 2.78, 9.842], [3.439, 6.211, 9.316], [1.507, 2.741, 7.893], [4.955, 5.927, 9.903], [2.689, 3.49, 12.138], [4.83, 10.438, 11.588], [2.823, 7.543, 10.122], [0.797, 2.218, 17.136], [9.457, 8.454, 19.283], [10.039, 0.701, 22.212], [8.292, 10.085, 21.925], [0.005, 3.108, 19.467], [6.54, 9.763, 23.737], [8.29, 7.362, 21.733], [8.287, 2.112, 21.726], [8.361, 2.385, 19.692], [2.943, 5.973, 20.103], [8.209, 8.313, 15.309], [4.789, 8.616, 23.314], [10.281, 5.909, 20.069], [2.503, 4.798, 14.698], [1.288, 8.618, 23.318], [1.288, 4.839, 21.928], [6.168, 8.546, 19.384], [4.788, 10.086, 21.923], [8.288, 3.363, 23.312], [7.62, 9.902, 17.646], [8.289, 4.837, 21.926], [9.268, 3.612, 15.796], [6.702, 4.966, 18.444], [3.04, 2.07, 23.681], [3.043, 7.322, 23.69], [0.641, 5.11, 17.756], [6.539, 5.95, 22.217], [3.096, 0.834, 20.098], [10.148, 8.73, 15.292], [6.348, 3.21, 19.396], [4.786, 4.838, 21.926], [6.536, 7.322, 23.685], [6.538, 2.071, 23.679], [3.747, 8.332, 18.271], [4.791, 5.743, 18.169], [4.785, 7.363, 21.73], [4.28, 3.178, 17.253], [4.786, 2.112, 21.726], [10.035, 2.069, 23.684], [1.288, 10.087, 21.925], [3.038, 0.701, 22.211], [1.285, 7.365, 21.735], [9.85, 0.752, 20.07], [7.879, 9.469, 19.735], [8.29, 8.615, 23.316], [4.634, 1.609, 16.125], [3.037, 9.764, 23.738], [1.285, 2.114, 21.728], [4.787, 3.363, 23.311], [10.04, 9.762, 23.741], [10.036, 7.32, 23.694], [1.395, 4.697, 19.658], [10.038, 5.953, 22.22], [1.265, 1.371, 19.304], [1.287, 3.365, 23.314], [6.54, 0.7, 22.21], [3.037, 5.953, 22.218], [9.817, 6.83, 18.337], [1.597, 10.435, 17.959], [4.637, 3.064, 14.228], [6.985, 0.785, 20.071], [7.516, 3.74, 14.914], [4.64, 7.105, 19.638], [4.484, 2.208, 19.317], [6.538, 4.511, 23.739], [6.413, 6.035, 20.094], [4.053, 10.05, 16.085], [8.025, 6.499, 17.471], [0.356, 7.198, 14.248], [10.038, 4.51, 23.742], [2.45, 9.063, 16.863], [3.037, 4.511, 23.741], [8.573, 4.205, 18.554], [5.647, 7.283, 16.012], [9.686, 0.468, 11.419], [4.285, 5.287, 16.227], [6.717, 1.664, 15.742], [9.582, 0.338, 15.513], [2.613, 3.12, 19.283], [8.121, 0.745, 16.55], [2.777, 1.746, 15.266], [2.503, 3.13, 13.926], [0.892, 8.887, 11.686], [2.854, 7.19, 15.756], [0.381, 7.996, 16.968], [7.32, 6.774, 15.682], [10.04, 3.575, 17.436], [8.756, 1.835, 17.778], [6.389, 4.639, 16.341], [5.542, 9.169, 17.363], [2.037, 6.613, 14.278], [1.374, 9.891, 15.198], [7.668, 5.607, 14.321], [0.948, 1.251, 15.507], [7.043, 2.84, 13.199]]}, "structure_after_r2SCAN": {"cell_angstrom": [10.5, 10.5, 29.0], "elements": "O Si O O O O Si O O O Si O O Si O O Si Si Si O O Si O O O Si Si O Si O O O Si O O Si Si O O Si O Si O Si O O O O Si Si O O Si O O Si O O Si O O O O O O O Si O O O Si O O O Hf O O O O O Hf O O Hf O O Hf O O O Hf O O O Hf O O O Hf O Hf O O O O O O O O O O O Hf O O Hf Hf Hf O O Hf O O Hf Hf Hf Hf Hf Hf Hf O O O Hf Hf Hf O O O O O O Hf O O O O Lu O O O Ti O Ti O O O Ti Ti O O Lu Ti O O Ti O", "tags": "01001000101100110111010010110011010010011000100000010010000101110110111111221222111211221221211221211122211212222211212222212122211111112111121211111111111111111111111", "positions_angstrom": [[7.891, 5.193, 6.397], [9.342, 1.782, 10.458], [6.822, 0.282, 8.127], [1.609, 0.13, 8.078], [1.756, 2.074, 10.279], [0.536, 1.276, 5.956], [8.693, 3.921, 7.061], [8.406, 7.182, 8.098], [3.388, 9.643, 11.783], [0.491, 7.145, 7.991], [8.911, 4.671, 10.164], [7.818, 1.764, 9.938], [2.058, 3.404, 5.447], [9.74, 7.282, 9.037], [9.749, 6.093, 10.175], [6.967, 8.758, 9.964], [4.563, 2.6, 8.336], [2.439, 8.337, 11.486], [5.441, 2.918, 12.7], [7.404, 4.955, 10.624], [5.439, 8.671, 7.83], [9.874, 9.344, 11.197], [3.94, 5.146, 5.309], [1.858, 6.798, 5.718], [2.542, 4.9, 9.789], [4.308, 0.776, 6.007], [5.985, 5.572, 11.071], [8.596, 8.668, 12.014], [6.03, 9.64, 8.981], [7.02, 7.79, 5.924], [6.036, 9.582, 12.252], [4.851, 1.468, 12.132], [7.302, 1.797, 8.393], [9.779, 8.763, 9.688], [4.41, 7.724, 5.563], [0.564, 7.515, 6.394], [7.011, 8.462, 11.564], [9.622, 7.086, 5.767], [4.414, 2.258, 5.258], [2.716, 3.414, 10.487], [0.769, 2.329, 14.04], [1.221, 1.483, 8.88], [6.127, 2.892, 8.434], [3.434, 6.524, 6.044], [5.254, 4.372, 11.917], [3.928, 3.719, 7.381], [5.436, 10.142, 5.65], [4.317, 1.161, 7.599], [8.194, 6.815, 6.518], [3.628, 3.622, 5.792], [8.135, 2.38, 7.109], [2.695, 7.217, 12.63], [0.884, 2.815, 6.376], [3.536, 6.479, 7.654], [10.127, 1.408, 9.09], [1.424, 10.497, 6.456], [8.848, 4.271, 8.622], [2.868, 0.084, 5.719], [5.616, 8.594, 6.214], [9.58, 3.358, 10.936], [0.703, 9.109, 6.137], [6.378, 6.983, 11.833], [4.987, 0.835, 17.785], [4.994, 10.41, 9.958], [10.112, 3.799, 6.288], [4.057, 2.788, 9.836], [3.432, 6.228, 9.299], [1.507, 2.741, 7.893], [4.953, 5.974, 9.867], [2.67, 3.518, 12.094], [4.804, 10.429, 11.574], [2.8, 7.57, 10.061], [0.769, 2.345, 16.958], [9.407, 8.544, 19.051], [9.944, 0.807, 21.962], [8.196, 10.191, 21.675], [-0.071, 3.182, 19.232], [6.444, 9.869, 23.486], [8.195, 7.468, 21.483], [8.192, 2.218, 21.475], [8.281, 2.431, 19.444], [2.849, 6.057, 19.854], [8.174, 8.325, 15.115], [4.693, 8.722, 23.064], [10.181, 5.992, 19.828], [2.414, 4.74, 14.642], [1.193, 8.724, 23.067], [1.192, 4.945, 21.677], [6.111, 8.583, 19.156], [4.693, 10.192, 21.672], [8.193, 3.469, 23.061], [7.579, 9.933, 17.439], [8.194, 4.943, 21.675], [9.234, 3.673, 15.557], [6.633, 5.01, 18.239], [2.945, 2.176, 23.431], [2.948, 7.428, 23.44], [0.565, 5.195, 17.541], [6.444, 6.056, 21.966], [2.972, 0.892, 19.818], [10.121, 8.719, 15.063], [6.265, 3.263, 19.173], [4.691, 4.944, 21.676], [6.44, 7.428, 23.434], [6.442, 2.177, 23.429], [3.696, 8.395, 18.018], [4.718, 5.786, 17.936], [4.69, 7.469, 21.48], [4.262, 3.178, 17.065], [4.691, 2.218, 21.475], [9.94, 2.175, 23.434], [1.193, 10.193, 21.674], [2.943, 0.807, 21.96], [1.19, 7.471, 21.485], [9.787, 0.822, 19.814], [7.816, 9.506, 19.549], [8.195, 8.721, 23.066], [4.651, 1.603, 15.937], [2.942, 9.87, 23.487], [1.19, 2.22, 21.477], [4.692, 3.469, 23.061], [9.945, 9.868, 23.49], [9.941, 7.426, 23.443], [1.304, 4.762, 19.45], [9.943, 6.059, 21.969], [1.183, 1.463, 18.997], [1.192, 3.471, 23.063], [6.445, 0.806, 21.959], [2.942, 6.059, 21.968], [9.764, 6.922, 18.112], [1.593, 10.63, 17.447], [4.635, 3.118, 14.14], [6.916, 0.839, 19.819], [7.475, 3.751, 14.73], [4.555, 7.158, 19.394], [4.409, 2.252, 19.06], [6.442, 4.617, 23.489], [6.327, 6.101, 19.858], [4.101, 10.027, 15.8], [7.976, 6.548, 17.273], [0.268, 7.106, 14.089], [9.943, 4.616, 23.491], [2.472, 9.081, 16.553], [2.941, 4.617, 23.491], [8.482, 4.224, 18.312], [5.608, 7.285, 15.781], [9.677, 0.472, 11.396], [4.259, 5.288, 16.0], [6.716, 1.698, 15.552], [9.613, 0.307, 15.386], [2.536, 3.199, 19.052], [8.112, 0.753, 16.351], [2.783, 1.696, 15.126], [2.423, 3.08, 13.862], [0.884, 8.898, 11.648], [2.806, 7.176, 15.548], [0.36, 8.056, 16.75], [7.286, 6.778, 15.471], [9.979, 3.662, 17.21], [8.751, 1.871, 17.541], [6.365, 4.673, 16.142], [5.549, 9.158, 17.121], [1.94, 6.523, 14.134], [1.368, 9.834, 14.893], [7.629, 5.61, 14.108], [0.97, 1.155, 15.458], [7.014, 2.828, 13.016]]}, "run_times": ["melt and quench of 2 cells with the learned potential PET-MAD, 64 runs (167 atoms): 2,076 to 5,847 s each on 4 vCPUs (AMD EPYC, Intel Xeon).", "r²SCAN relaxation, 128 runs (167 atoms): 122 to 1,165 s each on 16 vCPUs (AMD EPYC, Intel Xeon).", "HSE06 single point, 4 runs (167 atoms): 754 to 1,381 s each on 16 vCPUs (Intel Xeon)."]}